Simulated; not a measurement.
{"formula": "Ba2AgMoO6", "space_group": "C2/m", "property": "surface energy and work function", "of": {"face": "(2 0 -1)", "terminations": ["BaO2, with O at 0.25 Å beneath it as cut", "Ag, with BaO2 at 1.22 Å beneath it as cut"]}, "method": {"name": "r²SCAN on a slab", "program": "dft", "known_error": "In our r²SCAN tests on four faces of Fe and Ni, work functions were 0.25 to 1.0 eV too low, and Fe's mean surface energy matched measurement; other magnets' are untested."}, "notes": ["The slab was started in the crystal's magnetic order, and no other was tried at the face.", "The surface stress is rough: in our test on one face of a metal, it went from 0.8 to 1.9 N/m with the mesh and the thickness.", "The moments are sizes, for each element's outermost atoms, however deep those lie. Each is within a sphere whose radius is about 0.4 of its atom's shortest bond, so a change in that bond at the face changes the value by that alone.", "The cut breaks 20.0 Ba–O (2.82 to 3.29 Å) and 10.0 Ag–O (2.11 to 2.35 Å) bonds per nm², for the two new faces together.", "The slab's two sides differ, so its energy and stress are their means, and any pair of numbers is in the order of the terminations.", "The slab is bare and stoichiometric. A learned potential (PET-OMat) chose its cut and starting positions, from which r²SCAN relaxed it, with its middle held. A reconstruction may have been missed, and no other thickness was tried.", "The remaining notes are on the crystal's structure and ground state.", "r²SCAN can choose the wrong magnetic order, or give one to a crystal that really has none."], "caution": "The crystal's structure or ground state is in some doubt; see the notes after the results.", "structure": {"cell": {"a": 10.015, "b": 5.966, "c": 6.039, "beta": 126.84}, "sites": [["Ag", "2a", 0, 0, 0], ["Ba", "4i", 0.2503, 0, 0.7514], ["Mo", "2d", 0, 0.5, 0.5], ["O", "4i", 0.2613, 0, 0.2173], ["O", "8j", 0.0226, 0.2743, 0.3005]], "relaxed_in": "r²SCAN", "starting_structure": "a calculated one from the Alexandria database", "slab": {"atoms": 40, "thickness_A": 19.3, "surface_cell": {"a": 5.85, "b": 5.85, "gamma": 61.4}}}, "values": {"mean_surface_energy_J_per_m2": 0.7, "work_function_eV": [4.52, 3.4], "mean_tensile_surface_stress_averaged_over_directions_N_per_m": 0.4, "outer_atoms_move_out_from_slab_middle_A": [{"Ba": -0.19, "O": -0.28}, {"Ag": -0.03}], "moment_within_spheres_of_topmost_atoms_μB": [{"Ag": 0.01}, {"Ag": 0.01}], "their_moment_within_spheres_in_the_crystal_μB": [{"Ag": 0.35}, {"Ag": 0.35}]}, "ground_state": {"method": "r²SCAN", "program": "dft", "energy_above_hull_meV_per_atom": 66, "magnetic_order": "antiferromagnetic"}, "notes_on_the_results": {"notes": ["The slab has a gap of 0.17 eV, at whose middle the Fermi level is taken.", "Another cut of this face gives 0.66 J/m².", "The remaining notes are on the crystal's structure and ground state.", "Against the structure on which the magnetic orders were first compared, the lowest one's relaxation strains the crystal by up to 1.7% and shifts atoms by up to 0.04 Å.", "Without a U, the gap in r²SCAN of a compound with moments on an open d shell can be several times too narrow."]}, "run_times": {"this_property": ["The learned potential PET-OMat, first guess at the structure, which DFT may not use (20 atoms): 8 s on 4 vCPUs (Intel Xeon).", "The learned potential PET-OMat, screening and relaxations of candidate slabs, 4 runs: from 1.8 min (at most 96 atoms, 1 face) to 8.5 min (at most 200 atoms, 2 faces) on 16 vCPUs, summing to 18 min.", "r²SCAN relaxation in a fixed cell, 6 runs (spin-polarised, cell with vacuum): from 3.1 min (60 atoms, 28 k-points, 8 steps) to 17 min (60 atoms, 28 k-points, 16 steps) on 16 vCPUs, summing to 53 min.", "r²SCAN single point, 10 runs (spin-polarised): from 43 s (20 atoms, 700 k-points) to 10 min (60 atoms, 60 k-points, cell with vacuum) on 16 vCPUs, summing to 60 min.", "r²SCAN single point with band energies, 6 runs (spin-polarised, cell with vacuum): from 3.5 min (40 atoms, 100 k-points, bands at 24 k-points) to 26 min (80 atoms, 60 k-points, bands at 22 k-points) on 16 vCPUs, summing to 70 min.", "Together these used 54 vCPU-hours.", "These runs were for 6 cuts of its faces together."]}}